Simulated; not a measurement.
{"formula": "Cs2AgBiBr6", "space_group": "Fm-3m", "property": "the optical frequencies, with the atoms that move in each", "method": {"name": "lattice dynamics at Γ, starting from the crystal as relaxed in HSE06", "program": "our DFT code", "run_in": "HSE06", "as_run": ["Our DFT code calculated the vibrations at Γ by perturbation theory in HSE06, for the relaxed crystal. The force constants come from a coarser k-mesh than usual, and are corrected by the change that r²SCAN shows between the two."], "in_general": "The harmonic frequencies at the zone centre of the primitive cell are calculated in the ground state's own method and magnetic order, for a metal or an insulator. They leave out the longitudinal shift, anharmonicity and the rest of the zone, so they can't show that a crystal is stable. Against 15 or more crystals' measurements, r²SCAN's and HSE06's highest frequency was typically 2 or 3% off, more if soft. Our DFT code gives the force constants, or VASP the forces on displaced atoms, from which our own scripts take them. The scripts impose the crystal's symmetry and the acoustic sum rule, and find the modes."}, "notes": ["Our DFT code calculated the vibrations at Γ by perturbation theory in HSE06, for the relaxed crystal. The force constants come from a coarser k-mesh than usual, and are corrected by the change that r²SCAN shows between the two."], "caution": "Some of these results are doubtful; see the notes after them.", "structure": {"cell": {"a": 11.413}, "sites": [["Cs", "8c", 0.25, 0.25, 0.25], ["Ag", "4a", 0, 0, 0], ["Bi", "4b", 0.5, 0.5, 0.5], ["Br", "24e", 0.2501, 0, 0]], "relaxed_in": "HSE06", "starting_structure": "a calculated one from the Materials Project"}, "values": {"lowest_optical_vibration_at_Γ_in_cm⁻¹": -16, "highest_vibration_at_Γ_without_the_longitudinal_shift_in_cm⁻¹": 171}, "notes_on_the_results": {"notes": ["Optical vibrations at Γ in cm⁻¹, each with the element that has the largest share of its kinetic energy: 16i (×3, 100% Br), 30 (×3, 75% Cs), 31 (×3, 100% Cs), 40 (×3, 100% Br), 49 (×3, 50% Br), 66 (×3, 100% Br), 86 (×3, 43% Ag), 128 (×2, 100% Br), 129 (×3, 58% Br), 171 (100% Br). In a polar crystal these are the transverse frequencies.", "The lowest frequency is too near zero to tell whether the crystal would distort, since for such a vibration a real one under 20 cm⁻¹ can't be told from an imaginary one.", "With an imaginary vibration, no element's frequency in step with its copies is given, nor the root mean square of all."], "on_the_method": {"caveats": ["The lowest frequency is too near zero to tell whether the crystal would distort, since for such a vibration a real one under 20 cm⁻¹ can't be told from an imaginary one."]}}, "run_times": {"this_calculation": ["Our DFT code, HSE06 DFPT Γ-point phonons with their ground state (10 atoms, 3×3×3 k-mesh): 5.4 min on 32 vCPUs (AMD EPYC).", "Our DFT code, r²SCAN DFPT Γ-point phonons with their ground state, 2 runs (10 atoms): 48 s (3×3×3 k-mesh) and 3.6 min (4×4×4 k-mesh) on 16 vCPUs (Intel Xeon).", "Together these used 4.1 vCPU-hours."]}}